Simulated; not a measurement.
{"material": "amorphous Hf₀.₈In₀.₂O₁.₉ on GaN", "family": "amorphous insulators on GaN and silicon carbide", "design": {"channel": "GaN", "host": "Hf", "guest": "In", "share": 0.2, "nitrogen": 0}, "what": "one periodic stack of amorphous Hf₀.₈In₀.₂O₁.₉ and GaN(0001), with two interfaces", "formula": "Ga120Hf32In8H18N120O85", "method": "Quenched from the melt with the learned potential PET-MAD, and partly relaxed in r²SCAN with the channel's inner planes held. The barriers use this stack's line-up, HSE06 edges for the channel, and dielectric-dependent PBE0 edges for the vibrating glass. The channel is two mirrored halves, whose backs are capped with hydrogen and face each other across a gap.", "check_against_measurements": {"summary": "Barriers for holes were compared with 18 photoemission values from three groups, mostly of simple oxides on GaN. A change of insulator within one group's values was 0.63 eV off, against 1.03 eV for predicting no change, but among the metal oxides alone it was hardly better than predicting no change. Barriers for electrons failed the same check (1.6 eV off, no better than no change), and oxynitrides, the interface's own dipole and the other properties are unchecked.", "properties": {"barrier for holes": {"bar": "missed, with an error in a change of 0.63 eV, where 0.5 was allowed and predicting no change gives 1.03", "least_change_taken_as_resolved": "0.65 eV"}}, "failed": {"barrier for electrons": "an error in a change of 1.63 eV, against a bar of 0.50 and 1.60 for predicting no change"}}, "known_limit": "Against 12 measured cases on GaN and SiC, ten of this method's conduction edges were within about 0.8 eV, as often high as low. MgO's was about 3 eV too low, and that of an oxide of Al and Ti 1.5 eV too high. So a change in the barrier for electrons between insulators was no better than predicting none.", "caveats": ["By our own rule, a cell is partly crystallised if its cations' strongest Bragg peak is over half a perfect crystal's. Glassy ones have 0.15 to 0.4 of it, and some lie between.", "The hybrid's gaps of these glasses can miss those of real films by about 2 eV either way. Silica's is 9.9 eV against a measured 8.9 (Afanas'ev and Stesmans, 2000), and MgO's barriers on GaN are 2.3 eV for holes and 0.1 for electrons, against a measured 1.2 and 2.8 (Supardan and colleagues, 2019)."], "against_photoemission": "This very pair wasn't compared. In the check's HfO₂ on GaN, the barrier for holes is 0.31 eV above the median of 2 series of measurements (whose values span 1.3 eV). This design may miss by another amount.", "quench_ps": 13.8, "partly_crystallised": false, "strongest_bragg_peak_of_the_cations": 0.219, "barriers_ev": {"electrons": 0.685, "holes": 1.145}, "r2scan_gap_at_one_k_point_ev": 2.422, "largest_force_left_ev_angstrom": 0.062, "structure_from_learned_potential": {"lattice_angstrom": [[9.567, 5.524, 0.0], [-9.567, 5.524, 0.0], [0.0, 0.0, 46.604]], "sites_fractional": [["Ga", 0.0003, 0.5083, 0.6004], ["Ga", 0.1692, 0.8433, 0.6024], ["Ga", 0.001, 0.0045, 0.6003], ["Ga", 0.1688, 0.3405, 0.6034], ["Ga", 0.3324, 0.6728, 0.6016], ["Ga", 0.3351, 0.1765, 0.6033], ["Ga", 0.5029, 0.503, 0.6002], ["Ga", 0.6663, 0.8355, 0.6011], ["Ga", 0.5042, 0.0038, 0.6035], ["Ga", 0.6664, 0.3346, 0.6031], ["Ga", 0.8337, 0.6702, 0.6014], ["Ga", 0.837, 0.1741, 0.6038], ["N", 0.1668, 0.6752, 0.5879], ["N", 0.338, 0.0086, 0.5899], ["N", 0.1671, 0.1737, 0.5883], ["N", 0.3345, 0.5051, 0.5886], ["N", 0.5015, 0.8374, 0.5878], ["N", 0.5017, 0.335, 0.5879], ["N", 0.6687, 0.671, 0.5877], ["N", 0.8333, 0.0059, 0.589], ["N", 0.6706, 0.1694, 0.5887], ["N", 0.8309, 0.5021, 0.5881], ["N", 0.9999, 0.8371, 0.5877], ["N", 0.0017, 0.3392, 0.5893], ["Ga", 0.167, 0.6682, 0.5462], ["Ga", 0.3345, 0.0014, 0.5472], ["Ga", 0.1674, 0.1682, 0.5465], ["Ga", 0.3331, 0.5005, 0.5465], ["Ga", 0.5002, 0.8342, 0.5463], ["Ga", 0.5003, 0.3327, 0.5463], ["Ga", 0.6671, 0.6673, 0.5459], ["Ga", 0.833, 0.0012, 0.5466], ["Ga", 0.6673, 0.1668, 0.5469], ["Ga", 0.8322, 0.4996, 0.5463], ["Ga", 0.0001, 0.8334, 0.5461], ["Ga", 0.0001, 0.3333, 0.5468], ["N", 0.0, 0.5, 0.5326], ["N", 0.1667, 0.8333, 0.5326], ["N", 0.0, 0.0, 0.5326], ["N", 0.1667, 0.3333, 0.5326], ["N", 0.3333, 0.6667, 0.5326], ["N", 0.3333, 0.1667, 0.5326], ["N", 0.5, 0.5, 0.5326], ["N", 0.6667, 0.8333, 0.5326], ["N", 0.5, 0.0, 0.5326], ["N", 0.6667, 0.3333, 0.5326], ["N", 0.8333, 0.6667, 0.5326], ["N", 0.8333, 0.1667, 0.5326], ["Ga", 0.0, 0.5, 0.4906], ["Ga", 0.1667, 0.8333, 0.4906], ["Ga", 0.0, 0.0, 0.4906], ["Ga", 0.1667, 0.3333, 0.4906], ["Ga", 0.3333, 0.6667, 0.4906], ["Ga", 0.3333, 0.1667, 0.4906], ["Ga", 0.5, 0.5, 0.4906], ["Ga", 0.6667, 0.8333, 0.4906], ["Ga", 0.5, 0.0, 0.4906], ["Ga", 0.6667, 0.3333, 0.4906], ["Ga", 0.8333, 0.6667, 0.4906], ["Ga", 0.8333, 0.1667, 0.4906], ["N", 0.1667, 0.6667, 0.4769], ["N", 0.3333, 1.0, 0.4769], ["N", 0.1667, 0.1667, 0.4769], ["N", 0.3333, 0.5, 0.4769], ["N", 0.5, 0.8333, 0.4769], ["N", 0.5, 0.3333, 0.4769], ["N", 0.6667, 0.6667, 0.4769], ["N", 0.8333, 1.0, 0.4769], ["N", 0.6667, 0.1667, 0.4769], ["N", 0.8333, 0.5, 0.4769], ["N", 0.0, 0.8333, 0.4769], ["N", 1.0, 0.3333, 0.4769], ["Ga", 0.1667, 0.6667, 0.4349], ["Ga", 0.3333, 1.0, 0.4349], ["Ga", 0.1667, 0.1667, 0.4349], ["Ga", 0.3333, 0.5, 0.4349], ["Ga", 0.5, 0.8333, 0.4349], ["Ga", 0.5, 0.3333, 0.4349], ["Ga", 0.6667, 0.6667, 0.4349], ["Ga", 0.8333, 1.0, 0.4349], ["Ga", 0.6667, 0.1667, 0.4349], ["Ga", 0.8333, 0.5, 0.4349], ["Ga", 0.0, 0.8333, 0.4349], ["Ga", 1.0, 0.3333, 0.4349], ["N", 0.0, 0.5, 0.4211], ["N", 0.1667, 0.8333, 0.4211], ["N", 0.0, 0.0, 0.4211], ["N", 0.1667, 0.3333, 0.4211], ["N", 0.3333, 0.6667, 0.4211], ["N", 0.3333, 0.1667, 0.4211], ["N", 0.5, 0.5, 0.4211], ["N", 0.6667, 0.8333, 0.4211], ["N", 0.5, 0.0, 0.4211], ["N", 0.6667, 0.3333, 0.4211], ["N", 0.8333, 0.6667, 0.4211], ["N", 0.8333, 0.1667, 0.4211], ["Ga", 0.0, 0.5, 0.3791], ["Ga", 0.1667, 0.8333, 0.3791], ["Ga", 0.0, 0.0, 0.3791], ["Ga", 0.1667, 0.3333, 0.3791], ["Ga", 0.3333, 0.6667, 0.3791], ["Ga", 0.3333, 0.1667, 0.3791], ["Ga", 0.5, 0.5, 0.3791], ["Ga", 0.6667, 0.8333, 0.3791], ["Ga", 0.5, 0.0, 0.3791], ["Ga", 0.6667, 0.3333, 0.3791], ["Ga", 0.8333, 0.6667, 0.3791], ["Ga", 0.8333, 0.1667, 0.3791], ["N", 0.1667, 0.6667, 0.3654], ["N", 0.3333, 1.0, 0.3654], ["N", 0.1667, 0.1667, 0.3654], ["N", 0.3333, 0.5, 0.3654], ["N", 0.5, 0.8333, 0.3654], ["N", 0.5, 0.3333, 0.3654], ["N", 0.6667, 0.6667, 0.3654], ["N", 0.8333, 1.0, 0.3654], ["N", 0.6667, 0.1667, 0.3654], ["N", 0.8333, 0.5, 0.3654], ["N", 0.0, 0.8333, 0.3654], ["N", 1.0, 0.3333, 0.3654], ["H", 0.3333, 1.0, 0.3435], ["H", 0.1667, 0.1667, 0.3435], ["H", 0.3333, 0.5, 0.3435], ["H", 0.5, 0.8333, 0.3435], ["H", 0.6667, 0.6667, 0.3435], ["H", 0.6667, 0.1667, 0.3435], ["H", 0.8333, 0.5, 0.3435], ["H", 0.0, 0.8333, 0.3435], ["H", 1.0, 0.3333, 0.3435], ["Ga", 0.0001, 0.5023, 0.9984], ["Ga", 0.164, 0.8307, 0.0008], ["Ga", 0.9999, 1.0, 0.0022], ["Ga", 0.1658, 0.3366, 0.0014], ["Ga", 0.3375, 0.6721, 0.0001], ["Ga", 0.3311, 0.1656, 0.0014], ["Ga", 0.4988, 0.5013, 0.9991], ["Ga", 0.6666, 0.8328, 0.0006], ["Ga", 0.5002, 0.9997, 0.0007], ["Ga", 0.6647, 0.3311, 0.0001], ["Ga", 0.8329, 0.6663, 0.9987], ["Ga", 0.8346, 0.1656, 0.9981], ["N", 0.1671, 0.6654, 0.0134], ["N", 0.3319, 0.9985, 0.0141], ["N", 0.1663, 0.169, 0.0147], ["N", 0.3347, 0.5031, 0.0136], ["N", 0.5024, 0.8357, 0.0146], ["N", 0.4985, 0.3339, 0.0132], ["N", 0.6669, 0.6652, 0.0133], ["N", 0.8326, 0.0003, 0.014], ["N", 0.6671, 0.1661, 0.0133], ["N", 0.8325, 0.5002, 0.0131], ["N", 0.9977, 0.8308, 0.0139], ["N", 0.9982, 0.3357, 0.0132], ["Ga", 0.1665, 0.6658, 0.0554], ["Ga", 0.3333, 0.9996, 0.0559], ["Ga", 0.1668, 0.1672, 0.0562], ["Ga", 0.3341, 0.5007, 0.0556], ["Ga", 0.5004, 0.8336, 0.056], ["Ga", 0.5002, 0.3339, 0.0554], ["Ga", 0.667, 0.6664, 0.0553], ["Ga", 0.8329, 0.0005, 0.0557], ["Ga", 0.6672, 0.1666, 0.0553], ["Ga", 0.8337, 0.5004, 0.0551], ["Ga", 0.9993, 0.8324, 0.0558], ["Ga", 0.9992, 0.3337, 0.0552], ["N", 0.0, 0.5, 0.0695], ["N", 0.1667, 0.8333, 0.0695], ["N", 0.0, 0.0, 0.0695], ["N", 0.1667, 0.3333, 0.0695], ["N", 0.3333, 0.6667, 0.0695], ["N", 0.3333, 0.1667, 0.0695], ["N", 0.5, 0.5, 0.0695], ["N", 0.6667, 0.8333, 0.0695], ["N", 0.5, 0.0, 0.0695], ["N", 0.6667, 0.3333, 0.0695], ["N", 0.8333, 0.6667, 0.0695], ["N", 0.8333, 0.1667, 0.0695], ["Ga", 0.0, 0.5, 0.1115], ["Ga", 0.1667, 0.8333, 0.1115], ["Ga", 0.0, 0.0, 0.1115], ["Ga", 0.1667, 0.3333, 0.1115], ["Ga", 0.3333, 0.6667, 0.1115], ["Ga", 0.3333, 0.1667, 0.1115], ["Ga", 0.5, 0.5, 0.1115], ["Ga", 0.6667, 0.8333, 0.1115], ["Ga", 0.5, 0.0, 0.1115], ["Ga", 0.6667, 0.3333, 0.1115], ["Ga", 0.8333, 0.6667, 0.1115], ["Ga", 0.8333, 0.1667, 0.1115], ["N", 0.1667, 0.6667, 0.1252], ["N", 0.3333, 1.0, 0.1252], ["N", 0.1667, 0.1667, 0.1252], ["N", 0.3333, 0.5, 0.1252], ["N", 0.5, 0.8333, 0.1252], ["N", 0.5, 0.3333, 0.1252], ["N", 0.6667, 0.6667, 0.1252], ["N", 0.8333, 1.0, 0.1252], ["N", 0.6667, 0.1667, 0.1252], ["N", 0.8333, 0.5, 0.1252], ["N", 0.0, 0.8333, 0.1252], ["N", 1.0, 0.3333, 0.1252], ["Ga", 0.1667, 0.6667, 0.1672], ["Ga", 0.3333, 1.0, 0.1672], ["Ga", 0.1667, 0.1667, 0.1672], ["Ga", 0.3333, 0.5, 0.1672], ["Ga", 0.5, 0.8333, 0.1672], ["Ga", 0.5, 0.3333, 0.1672], ["Ga", 0.6667, 0.6667, 0.1672], ["Ga", 0.8333, 1.0, 0.1672], ["Ga", 0.6667, 0.1667, 0.1672], ["Ga", 0.8333, 0.5, 0.1672], ["Ga", 0.0, 0.8333, 0.1672], ["Ga", 1.0, 0.3333, 0.1672], ["N", 0.0, 0.5, 0.1809], ["N", 0.1667, 0.8333, 0.1809], ["N", 0.0, 0.0, 0.1809], ["N", 0.1667, 0.3333, 0.1809], ["N", 0.3333, 0.6667, 0.1809], ["N", 0.3333, 0.1667, 0.1809], ["N", 0.5, 0.5, 0.1809], ["N", 0.6667, 0.8333, 0.1809], ["N", 0.5, 0.0, 0.1809], ["N", 0.6667, 0.3333, 0.1809], ["N", 0.8333, 0.6667, 0.1809], ["N", 0.8333, 0.1667, 0.1809], ["Ga", 0.0, 0.5, 0.2229], ["Ga", 0.1667, 0.8333, 0.2229], ["Ga", 0.0, 0.0, 0.2229], ["Ga", 0.1667, 0.3333, 0.2229], ["Ga", 0.3333, 0.6667, 0.2229], ["Ga", 0.3333, 0.1667, 0.2229], ["Ga", 0.5, 0.5, 0.2229], ["Ga", 0.6667, 0.8333, 0.2229], ["Ga", 0.5, 0.0, 0.2229], ["Ga", 0.6667, 0.3333, 0.2229], ["Ga", 0.8333, 0.6667, 0.2229], ["Ga", 0.8333, 0.1667, 0.2229], ["N", 0.1667, 0.6667, 0.2366], ["N", 0.3333, 1.0, 0.2366], ["N", 0.1667, 0.1667, 0.2366], ["N", 0.3333, 0.5, 0.2366], ["N", 0.5, 0.8333, 0.2366], ["N", 0.5, 0.3333, 0.2366], ["N", 0.6667, 0.6667, 0.2366], ["N", 0.8333, 1.0, 0.2366], ["N", 0.6667, 0.1667, 0.2366], ["N", 0.8333, 0.5, 0.2366], ["N", 0.0, 0.8333, 0.2366], ["N", 1.0, 0.3333, 0.2366], ["H", 0.3333, 1.0, 0.2585], ["H", 0.1667, 0.1667, 0.2585], ["H", 0.3333, 0.5, 0.2585], ["H", 0.5, 0.8333, 0.2585], ["H", 0.6667, 0.6667, 0.2585], ["H", 0.6667, 0.1667, 0.2585], ["H", 0.8333, 0.5, 0.2585], ["H", 0.0, 0.8333, 0.2585], ["H", 1.0, 0.3333, 0.2585], ["O", 0.1489, 0.8675, 0.6416], ["O", 0.085, 0.8745, 0.6921], ["O", 0.2169, 0.1297, 0.8581], ["O", 0.1196, 0.6194, 0.7984], ["O", 0.573, 0.4102, 0.8974], ["In", 0.6311, 0.0648, 0.8156], ["O", 0.1689, 0.8367, 0.9096], ["Hf", 0.3771, 0.2873, 0.8827], ["O", 0.3809, 0.8047, 0.7017], ["O", 0.0079, 0.0088, 0.9629], ["O", 0.5092, 0.1695, 0.8025], ["O", 0.4983, 0.5049, 0.9588], ["Hf", 0.0954, 0.1884, 0.8308], ["Hf", 0.528, 0.8566, 0.933], ["O", 0.6741, 0.9112, 0.7986], ["O", 0.858, 0.1856, 0.6464], ["O", 0.3753, 0.0695, 0.7429], ["Hf", 0.8037, 0.0349, 0.7662], ["O", 0.3484, 0.79, 0.7618], ["O", 0.3586, 0.292, 0.7499], ["O", 0.823, 0.4852, 0.9119], ["O", 0.2592, 0.1816, 0.8074], ["Hf", 0.0293, 0.4081, 0.6698], ["O", 0.5337, 0.0, 0.6426], ["O", 0.656, 0.4331, 0.8343], ["O", 0.0898, 0.3617, 0.8166], ["O", 0.8369, 0.6056, 0.6948], ["O", 0.306, 0.1397, 0.9617], ["O", 0.4275, 0.6015, 0.7357], ["O", 0.429, 0.9389, 0.9081], ["Hf", 0.0111, 0.6962, 0.6657], ["Hf", 0.3415, 0.0628, 0.8329], ["Hf", 0.0059, 0.7189, 0.7871], ["O", 0.6681, 0.3695, 0.7415], ["Hf", 0.8722, 0.4978, 0.7263], ["O", 0.869, 0.5011, 0.7789], ["O", 0.6715, 0.8292, 0.6416], ["Hf", 0.8037, 0.8814, 0.826], ["O", 0.8837, 0.7677, 0.8079], ["O", 0.4202, 0.918, 0.8249], ["In", 0.8411, 0.8767, 0.9356], ["O", 0.0459, 0.5101, 0.7431], ["Hf", 0.351, 0.4026, 0.6687], ["O", 0.4789, 0.9814, 0.9609], ["Hf", 0.394, 0.482, 0.767], ["O", 0.6715, 0.9937, 0.6863], ["Hf", 0.09, 0.9505, 0.8841], ["O", 0.7898, 0.8111, 0.6889], ["O", 0.8341, 0.6639, 0.6416], ["In", 0.1198, 0.2426, 0.7277], ["Hf", 0.7114, 0.3597, 0.8743], ["O", 0.0782, 0.5924, 0.6915], ["Hf", 0.6693, 0.1741, 0.6686], ["O", 0.0041, 0.0692, 0.9095], ["Hf", 0.9364, 0.8656, 0.7218], ["O", 0.2578, 0.0954, 0.9103], ["O", 0.6547, 0.7153, 0.8457], ["Hf", 0.2455, 0.0873, 0.7699], ["O", 0.4157, 0.602, 0.8031], ["O", 0.7712, 0.2268, 0.8962], ["O", 0.9889, 0.5134, 0.9584], ["O", 0.0352, 0.2597, 0.8677], ["Hf", 0.155, 0.0493, 0.6672], ["O", 0.9585, 0.7201, 0.7451], ["O", 0.7118, 0.9335, 0.9099], ["O", 0.6652, 0.3057, 0.6416], ["Hf", 1.0, 0.3906, 0.7809], ["Hf", 0.6691, 0.6162, 0.6705], ["O", 0.8333, 0.6697, 0.9577], ["Hf", 0.2784, 0.7643, 0.884], ["O", 0.1566, 0.8213, 0.9609], ["O", 0.9964, 0.0127, 0.6404], ["O", 0.9261, 0.7881, 0.9073], ["O", 0.0004, 0.0715, 0.694], ["O", 0.5161, 0.4908, 0.6392], ["Hf", 0.4827, 0.2702, 0.7192], ["O", 0.1843, 0.4143, 0.6973], ["O", 0.1043, 0.5934, 0.8984], ["In", 0.0735, 0.4614, 0.8566], ["O", 0.8788, 0.4319, 0.8518], ["Hf", 0.487, 0.8064, 0.666], ["O", 0.1778, 0.3407, 0.9617], ["O", 0.8495, 0.3377, 0.6934], ["O", 0.1873, 0.9125, 0.7931], ["O", 0.8425, 0.167, 0.9591], ["In", 0.6559, 0.4887, 0.9381], ["Hf", 0.3146, 0.9795, 0.9385], ["In", 0.8269, 0.3195, 0.9388], ["O", 0.4869, 0.1895, 0.8626], ["O", 0.6645, 0.8314, 0.961], ["O", 0.8015, 0.8858, 0.7452], ["O", 0.2779, 0.2223, 0.6951], ["Hf", 0.4581, 0.9497, 0.7339], ["O", 0.0062, 0.5294, 0.6403], ["Hf", 0.8292, 0.9892, 0.667], ["O", 0.9505, 0.0691, 0.802], ["In", 0.3343, 0.5209, 0.9368], ["O", 0.2826, 0.3458, 0.9121], ["O", 0.9422, 0.2251, 0.7507], ["In", 0.249, 0.6109, 0.7248], ["Hf", 0.6698, 0.3676, 0.7933], ["O", 0.1768, 0.3701, 0.6436], ["O", 0.7885, 0.2515, 0.7954], ["O", 0.5257, 0.1349, 0.699], ["Hf", 0.5398, 0.5353, 0.8289], ["O", 0.54, 0.4312, 0.6919], ["O", 0.2096, 0.8925, 0.8582], ["Hf", 0.3263, 0.7263, 0.8054], ["O", 0.6361, 0.0376, 0.7519], ["O", 0.6606, 0.3272, 0.9603], ["Hf", 0.8496, 0.0989, 0.8844], ["O", 0.3777, 0.4101, 0.8522], ["O", 0.3669, 0.6917, 0.9609], ["Hf", 0.0021, 0.6634, 0.9283], ["O", 0.4812, 0.6234, 0.6777], ["O", 0.0858, 0.0426, 0.745], ["O", 0.1885, 0.3966, 0.7636], ["O", 0.9545, 0.9842, 0.8564], ["O", 0.4026, 0.6934, 0.9066], ["O", 0.3096, 0.1987, 0.6422], ["O", 0.2596, 0.6516, 0.8482], ["Hf", 0.1589, 0.1743, 0.9393], ["O", 0.5623, 0.4763, 0.7876], ["O", 0.3332, 0.7023, 0.6399], ["O", 0.7455, 0.0357, 0.8485]]}, "structure_after_r2scan": {"lattice_angstrom": [[9.567, 5.524, 0.0], [-9.567, 5.524, 0.0], [0.0, 0.0, 46.604]], "sites_fractional": [["Ga", 0.9994, 0.5043, 0.6004], ["Ga", 0.1682, 0.8393, 0.6024], ["Ga", 0.0006, 0.0015, 0.6002], ["Ga", 0.1688, 0.3378, 0.6031], ["Ga", 0.3321, 0.6698, 0.6015], ["Ga", 0.3342, 0.1729, 0.6033], ["Ga", 0.5023, 0.4997, 0.6004], ["Ga", 0.6656, 0.8328, 0.6009], ["Ga", 0.504, 0.0006, 0.6036], ["Ga", 0.6656, 0.331, 0.6035], ["Ga", 0.833, 0.6666, 0.6016], ["Ga", 0.8367, 0.1707, 0.6039], ["N", 0.1661, 0.6718, 0.588], ["N", 0.3374, 0.0053, 0.59], ["N", 0.1668, 0.1708, 0.5883], ["N", 0.3347, 0.5025, 0.5885], ["N", 0.5009, 0.8348, 0.5877], ["N", 0.5012, 0.3318, 0.588], ["N", 0.6683, 0.668, 0.5878], ["N", 0.8332, 0.0033, 0.5888], ["N", 0.6704, 0.1666, 0.5888], ["N", 0.8301, 0.4988, 0.5882], ["N", 0.9992, 0.834, 0.5878], ["N", 0.0014, 0.3361, 0.5892], ["Ga", 0.1668, 0.6679, 0.5463], ["Ga", 0.3345, 0.0012, 0.5473], ["Ga", 0.1674, 0.1679, 0.5465], ["Ga", 0.3333, 0.5003, 0.5465], ["Ga", 0.5001, 0.834, 0.5463], ["Ga", 0.5003, 0.3324, 0.5464], ["Ga", 0.6671, 0.6669, 0.5461], ["Ga", 0.8331, 0.001, 0.5465], ["Ga", 0.6673, 0.1665, 0.547], ["Ga", 0.832, 0.4993, 0.5464], ["Ga", 0.9999, 0.833, 0.5462], ["Ga", 0.0, 0.333, 0.5468], ["N", 0.0, 0.5, 0.5326], ["N", 0.1667, 0.8333, 0.5326], ["N", 0.0, 0.0, 0.5326], ["N", 0.1667, 0.3333, 0.5326], ["N", 0.3333, 0.6667, 0.5326], ["N", 0.3333, 0.1667, 0.5326], ["N", 0.5, 0.5, 0.5326], ["N", 0.6667, 0.8333, 0.5326], ["N", 0.5, 0.0, 0.5326], ["N", 0.6667, 0.3333, 0.5326], ["N", 0.8333, 0.6667, 0.5326], ["N", 0.8333, 0.1667, 0.5326], ["Ga", 0.0, 0.5, 0.4906], ["Ga", 0.1667, 0.8333, 0.4906], ["Ga", 0.0, 0.0, 0.4906], ["Ga", 0.1667, 0.3333, 0.4906], ["Ga", 0.3333, 0.6667, 0.4906], ["Ga", 0.3333, 0.1667, 0.4906], ["Ga", 0.5, 0.5, 0.4906], ["Ga", 0.6667, 0.8333, 0.4906], ["Ga", 0.5, 0.0, 0.4906], ["Ga", 0.6667, 0.3333, 0.4906], ["Ga", 0.8333, 0.6667, 0.4906], ["Ga", 0.8333, 0.1667, 0.4906], ["N", 0.1667, 0.6667, 0.4769], ["N", 0.3333, 1.0, 0.4769], ["N", 0.1667, 0.1667, 0.4769], ["N", 0.3333, 0.5, 0.4769], ["N", 0.5, 0.8333, 0.4769], ["N", 0.5, 0.3333, 0.4769], ["N", 0.6667, 0.6667, 0.4769], ["N", 0.8333, 1.0, 0.4769], ["N", 0.6667, 0.1667, 0.4769], ["N", 0.8333, 0.5, 0.4769], ["N", 0.0, 0.8333, 0.4769], ["N", 1.0, 0.3333, 0.4769], ["Ga", 0.1667, 0.6667, 0.4349], ["Ga", 0.3333, 1.0, 0.4349], ["Ga", 0.1667, 0.1667, 0.4349], ["Ga", 0.3333, 0.5, 0.4349], ["Ga", 0.5, 0.8333, 0.4349], ["Ga", 0.5, 0.3333, 0.4349], ["Ga", 0.6667, 0.6667, 0.4349], ["Ga", 0.8333, 1.0, 0.4349], ["Ga", 0.6667, 0.1667, 0.4349], ["Ga", 0.8333, 0.5, 0.4349], ["Ga", 0.0, 0.8333, 0.4349], ["Ga", 1.0, 0.3333, 0.4349], ["N", 0.0, 0.5, 0.4211], ["N", 0.1667, 0.8333, 0.4211], ["N", 0.0, 0.0, 0.4211], ["N", 0.1667, 0.3333, 0.4211], ["N", 0.3333, 0.6667, 0.4211], ["N", 0.3333, 0.1667, 0.4211], ["N", 0.5, 0.5, 0.4211], ["N", 0.6667, 0.8333, 0.4211], ["N", 0.5, 0.0, 0.4211], ["N", 0.6667, 0.3333, 0.4211], ["N", 0.8333, 0.6667, 0.4211], ["N", 0.8333, 0.1667, 0.4211], ["Ga", 0.0, 0.5, 0.3791], ["Ga", 0.1667, 0.8333, 0.3791], ["Ga", 0.0, 0.0, 0.3791], ["Ga", 0.1667, 0.3333, 0.3791], ["Ga", 0.3333, 0.6667, 0.3791], ["Ga", 0.3333, 0.1667, 0.3791], ["Ga", 0.5, 0.5, 0.3791], ["Ga", 0.6667, 0.8333, 0.3791], ["Ga", 0.5, 0.0, 0.3791], ["Ga", 0.6667, 0.3333, 0.3791], ["Ga", 0.8333, 0.6667, 0.3791], ["Ga", 0.8333, 0.1667, 0.3791], ["N", 0.1667, 0.6667, 0.3654], ["N", 0.3333, 1.0, 0.3654], ["N", 0.1667, 0.1667, 0.3654], ["N", 0.3333, 0.5, 0.3654], ["N", 0.5, 0.8333, 0.3654], ["N", 0.5, 0.3333, 0.3654], ["N", 0.6667, 0.6667, 0.3654], ["N", 0.8333, 1.0, 0.3654], ["N", 0.6667, 0.1667, 0.3654], ["N", 0.8333, 0.5, 0.3654], ["N", 0.0, 0.8333, 0.3654], ["N", 1.0, 0.3333, 0.3654], ["H", 0.3333, 1.0, 0.3435], ["H", 0.1667, 0.1667, 0.3435], ["H", 0.3333, 0.5, 0.3435], ["H", 0.5, 0.8333, 0.3435], ["H", 0.6667, 0.6667, 0.3435], ["H", 0.6667, 0.1667, 0.3435], ["H", 0.8333, 0.5, 0.3435], ["H", 0.0, 0.8333, 0.3435], ["H", 1.0, 0.3333, 0.3435], ["Ga", 0.9995, 0.4998, 0.9985], ["Ga", 0.1634, 0.8284, 0.0008], ["Ga", 0.9995, 0.9981, 0.0021], ["Ga", 0.1654, 0.3338, 0.0009], ["Ga", 0.3372, 0.6696, 0.9998], ["Ga", 0.3311, 0.1631, 0.0011], ["Ga", 0.4989, 0.4994, 0.9987], ["Ga", 0.6665, 0.8309, 0.0006], ["Ga", 0.5002, 0.9974, 0.0007], ["Ga", 0.6646, 0.3293, 0.9998], ["Ga", 0.8324, 0.664, 0.9986], ["Ga", 0.8339, 0.1634, 0.9982], ["N", 0.167, 0.6634, 0.0133], ["N", 0.3318, 0.9963, 0.014], ["N", 0.1666, 0.1671, 0.0145], ["N", 0.3344, 0.5007, 0.0134], ["N", 0.502, 0.8334, 0.0145], ["N", 0.4984, 0.332, 0.013], ["N", 0.6666, 0.6632, 0.0133], ["N", 0.8326, 0.9986, 0.0141], ["N", 0.6667, 0.1644, 0.0133], ["N", 0.8323, 0.4984, 0.0131], ["N", 0.9974, 0.8289, 0.0139], ["N", 0.9984, 0.3335, 0.0131], ["Ga", 0.1666, 0.6656, 0.0554], ["Ga", 0.3333, 0.9994, 0.0558], ["Ga", 0.1668, 0.1671, 0.0561], ["Ga", 0.334, 0.5004, 0.0554], ["Ga", 0.5003, 0.8334, 0.0559], ["Ga", 0.5001, 0.3337, 0.0553], ["Ga", 0.6669, 0.666, 0.0553], ["Ga", 0.8328, 0.0004, 0.0557], ["Ga", 0.6671, 0.1665, 0.0553], ["Ga", 0.8335, 0.5002, 0.0551], ["Ga", 0.9992, 0.8321, 0.0558], ["Ga", 0.9993, 0.3335, 0.0551], ["N", 0.0, 0.5, 0.0695], ["N", 0.1667, 0.8333, 0.0695], ["N", 0.0, 0.0, 0.0695], ["N", 0.1667, 0.3333, 0.0695], ["N", 0.3333, 0.6667, 0.0695], ["N", 0.3333, 0.1667, 0.0695], ["N", 0.5, 0.5, 0.0695], ["N", 0.6667, 0.8333, 0.0695], ["N", 0.5, 0.0, 0.0695], ["N", 0.6667, 0.3333, 0.0695], ["N", 0.8333, 0.6667, 0.0695], ["N", 0.8333, 0.1667, 0.0695], ["Ga", 0.0, 0.5, 0.1115], ["Ga", 0.1667, 0.8333, 0.1115], ["Ga", 0.0, 0.0, 0.1115], ["Ga", 0.1667, 0.3333, 0.1115], ["Ga", 0.3333, 0.6667, 0.1115], ["Ga", 0.3333, 0.1667, 0.1115], ["Ga", 0.5, 0.5, 0.1115], ["Ga", 0.6667, 0.8333, 0.1115], ["Ga", 0.5, 0.0, 0.1115], ["Ga", 0.6667, 0.3333, 0.1115], ["Ga", 0.8333, 0.6667, 0.1115], ["Ga", 0.8333, 0.1667, 0.1115], ["N", 0.1667, 0.6667, 0.1252], ["N", 0.3333, 1.0, 0.1252], ["N", 0.1667, 0.1667, 0.1252], ["N", 0.3333, 0.5, 0.1252], ["N", 0.5, 0.8333, 0.1252], ["N", 0.5, 0.3333, 0.1252], ["N", 0.6667, 0.6667, 0.1252], ["N", 0.8333, 1.0, 0.1252], ["N", 0.6667, 0.1667, 0.1252], ["N", 0.8333, 0.5, 0.1252], ["N", 0.0, 0.8333, 0.1252], ["N", 1.0, 0.3333, 0.1252], ["Ga", 0.1667, 0.6667, 0.1672], ["Ga", 0.3333, 1.0, 0.1672], ["Ga", 0.1667, 0.1667, 0.1672], ["Ga", 0.3333, 0.5, 0.1672], ["Ga", 0.5, 0.8333, 0.1672], ["Ga", 0.5, 0.3333, 0.1672], ["Ga", 0.6667, 0.6667, 0.1672], ["Ga", 0.8333, 1.0, 0.1672], ["Ga", 0.6667, 0.1667, 0.1672], ["Ga", 0.8333, 0.5, 0.1672], ["Ga", 0.0, 0.8333, 0.1672], ["Ga", 1.0, 0.3333, 0.1672], ["N", 0.0, 0.5, 0.1809], ["N", 0.1667, 0.8333, 0.1809], ["N", 0.0, 0.0, 0.1809], ["N", 0.1667, 0.3333, 0.1809], ["N", 0.3333, 0.6667, 0.1809], ["N", 0.3333, 0.1667, 0.1809], ["N", 0.5, 0.5, 0.1809], ["N", 0.6667, 0.8333, 0.1809], ["N", 0.5, 0.0, 0.1809], ["N", 0.6667, 0.3333, 0.1809], ["N", 0.8333, 0.6667, 0.1809], ["N", 0.8333, 0.1667, 0.1809], ["Ga", 0.0, 0.5, 0.2229], ["Ga", 0.1667, 0.8333, 0.2229], ["Ga", 0.0, 0.0, 0.2229], ["Ga", 0.1667, 0.3333, 0.2229], ["Ga", 0.3333, 0.6667, 0.2229], ["Ga", 0.3333, 0.1667, 0.2229], ["Ga", 0.5, 0.5, 0.2229], ["Ga", 0.6667, 0.8333, 0.2229], ["Ga", 0.5, 0.0, 0.2229], ["Ga", 0.6667, 0.3333, 0.2229], ["Ga", 0.8333, 0.6667, 0.2229], ["Ga", 0.8333, 0.1667, 0.2229], ["N", 0.1667, 0.6667, 0.2366], ["N", 0.3333, 1.0, 0.2366], ["N", 0.1667, 0.1667, 0.2366], ["N", 0.3333, 0.5, 0.2366], ["N", 0.5, 0.8333, 0.2366], ["N", 0.5, 0.3333, 0.2366], ["N", 0.6667, 0.6667, 0.2366], ["N", 0.8333, 1.0, 0.2366], ["N", 0.6667, 0.1667, 0.2366], ["N", 0.8333, 0.5, 0.2366], ["N", 0.0, 0.8333, 0.2366], ["N", 1.0, 0.3333, 0.2366], ["H", 0.3333, 1.0, 0.2585], ["H", 0.1667, 0.1667, 0.2585], ["H", 0.3333, 0.5, 0.2585], ["H", 0.5, 0.8333, 0.2585], ["H", 0.6667, 0.6667, 0.2585], ["H", 0.6667, 0.1667, 0.2585], ["H", 0.8333, 0.5, 0.2585], ["H", 0.0, 0.8333, 0.2585], ["H", 1.0, 0.3333, 0.2585], ["O", 0.1461, 0.8575, 0.6416], ["O", 0.0806, 0.8621, 0.6921], ["O", 0.215, 0.1175, 0.858], ["O", 0.115, 0.6001, 0.7982], ["O", 0.5732, 0.4015, 0.8964], ["In", 0.6271, 0.0469, 0.8143], ["O", 0.1696, 0.8276, 0.9094], ["Hf", 0.376, 0.2755, 0.8822], ["O", 0.3815, 0.7941, 0.7017], ["O", 0.0074, 0.0034, 0.9628], ["O", 0.5031, 0.1528, 0.8015], ["O", 0.498, 0.4993, 0.9584], ["Hf", 0.0902, 0.1704, 0.8306], ["Hf", 0.5268, 0.8486, 0.933], ["O", 0.6706, 0.8906, 0.7986], ["O", 0.8579, 0.1797, 0.6463], ["O", 0.3667, 0.0502, 0.7422], ["Hf", 0.7994, 0.0121, 0.766], ["O", 0.3441, 0.7746, 0.7615], ["O", 0.3527, 0.2724, 0.7504], ["O", 0.8227, 0.4785, 0.9117], ["O", 0.2508, 0.16, 0.8071], ["Hf", 0.0268, 0.3971, 0.6695], ["O", 0.5327, 0.9939, 0.6426], ["O", 0.653, 0.4178, 0.8332], ["O", 0.0827, 0.3434, 0.8167], ["O", 0.8351, 0.5955, 0.6954], ["O", 0.3048, 0.1319, 0.9616], ["O", 0.4164, 0.5791, 0.7352], ["O", 0.4277, 0.9287, 0.908], ["Hf", 0.0085, 0.6849, 0.6658], ["Hf", 0.3396, 0.05, 0.8326], ["Hf", 0.0016, 0.7008, 0.7872], ["O", 0.661, 0.3544, 0.7414], ["Hf", 0.8676, 0.4841, 0.7273], ["O", 0.8637, 0.4838, 0.7776], ["O", 0.6704, 0.8263, 0.641], ["Hf", 0.8004, 0.8641, 0.8264], ["O", 0.8801, 0.7511, 0.8079], ["O", 0.4169, 0.9032, 0.8245], ["In", 0.8409, 0.8683, 0.9357], ["O", 0.0417, 0.492, 0.7427], ["Hf", 0.3485, 0.3915, 0.6691], ["O", 0.4781, 0.9749, 0.9609], ["Hf", 0.3861, 0.4634, 0.7669], ["O", 0.6713, 0.9862, 0.6864], ["Hf", 0.0896, 0.9395, 0.8839], ["O", 0.7868, 0.7993, 0.6877], ["O", 0.8321, 0.6543, 0.6416], ["In", 0.1114, 0.2261, 0.7275], ["Hf", 0.7122, 0.3523, 0.8735], ["O", 0.0799, 0.583, 0.6912], ["Hf", 0.6682, 0.1666, 0.6687], ["O", 0.0031, 0.0591, 0.9092], ["Hf", 0.9285, 0.8449, 0.7214], ["O", 0.2568, 0.0858, 0.91], ["O", 0.6522, 0.698, 0.8459], ["Hf", 0.2364, 0.0673, 0.7693], ["O", 0.4094, 0.5857, 0.8027], ["O", 0.7701, 0.2183, 0.8953], ["O", 0.9881, 0.5072, 0.9585], ["O", 0.0312, 0.2458, 0.8675], ["Hf", 0.1515, 0.0372, 0.6671], ["O", 0.955, 0.7039, 0.7453], ["O", 0.7108, 0.9229, 0.9098], ["O", 0.6639, 0.2996, 0.6419], ["Hf", 0.994, 0.3722, 0.7809], ["Hf", 0.6657, 0.6015, 0.6708], ["O", 0.8324, 0.6652, 0.9577], ["Hf", 0.2779, 0.7528, 0.8839], ["O", 0.1556, 0.8155, 0.9609], ["O", 0.9944, 0.004, 0.6402], ["O", 0.9257, 0.7787, 0.9072], ["O", 0.9973, 0.0587, 0.694], ["O", 0.514, 0.4813, 0.6392], ["Hf", 0.4755, 0.2541, 0.7193], ["O", 0.1795, 0.3998, 0.6971], ["O", 0.106, 0.5833, 0.8991], ["In", 0.0722, 0.4479, 0.8564], ["O", 0.883, 0.4326, 0.8523], ["Hf", 0.4877, 0.798, 0.6659], ["O", 0.1768, 0.3331, 0.9611], ["O", 0.8468, 0.3285, 0.6933], ["O", 0.1814, 0.8919, 0.792], ["O", 0.8377, 0.1613, 0.9592], ["In", 0.6557, 0.4847, 0.9372], ["Hf", 0.3141, 0.9714, 0.9384], ["In", 0.8254, 0.3139, 0.9384], ["O", 0.4849, 0.1777, 0.862], ["O", 0.6649, 0.8275, 0.9612], ["O", 0.7892, 0.8622, 0.7439], ["O", 0.2735, 0.2093, 0.6954], ["Hf", 0.456, 0.9361, 0.7343], ["O", 0.0028, 0.5192, 0.6402], ["Hf", 0.8276, 0.9797, 0.667], ["O", 0.9458, 0.0509, 0.8014], ["In", 0.3323, 0.5123, 0.9363], ["O", 0.2834, 0.3368, 0.9116], ["O", 0.9322, 0.2046, 0.7507], ["In", 0.2446, 0.599, 0.7242], ["Hf", 0.6632, 0.3504, 0.7922], ["O", 0.1767, 0.3639, 0.6432], ["O", 0.7841, 0.2393, 0.7964], ["O", 0.5235, 0.1232, 0.6991], ["Hf", 0.5369, 0.5201, 0.8281], ["O", 0.5342, 0.4166, 0.6919], ["O", 0.2075, 0.88, 0.858], ["Hf", 0.3218, 0.7107, 0.8052], ["O", 0.6302, 0.0208, 0.7541], ["O", 0.6603, 0.324, 0.96], ["Hf", 0.8454, 0.0879, 0.884], ["O", 0.3746, 0.3935, 0.8509], ["O", 0.3664, 0.6847, 0.9606], ["Hf", 0.0033, 0.656, 0.9283], ["O", 0.482, 0.6148, 0.6776], ["O", 0.0749, 0.0222, 0.7449], ["O", 0.1797, 0.3722, 0.7641], ["O", 0.9536, 0.9717, 0.8559], ["O", 0.4039, 0.6845, 0.9063], ["O", 0.3055, 0.1894, 0.6423], ["O", 0.2567, 0.6393, 0.848], ["Hf", 0.1587, 0.1661, 0.9388], ["O", 0.5564, 0.4601, 0.7869], ["O", 0.3343, 0.6954, 0.6399], ["O", 0.7422, 0.0206, 0.8482]]}, "definitions": "The barrier for holes is the channel's valence edge less the insulator's, and that for electrons is the insulator's conduction edge less the channel's. By our own rule, the glass's valence edge passes over one filled level for every 20 anions, which in oxides usually puts it 0.2 to 0.7 eV under the highest, and with nitrogen can put it further. Its conduction edge passes over up to as many empty levels that are spread over fewer than ten atoms.", "run_times": ["r²SCAN and HSE06 on the channel's crystal (4 atoms): 11 s on 16 vCPUs (Intel Xeon).", "melt, quench and vibrations of the glass with PET-MAD, 6 runs (116 atoms): 917 to 993 s each on 4 vCPUs (Intel Xeon).", "r²SCAN relaxation of the glass in the DFT code, 6 runs (116 atoms): 308 to 1,742 s each on 16 vCPUs (AMD EPYC, Intel Xeon).", "levels of the glass in the DFT code, once with HSE06 and twice with dielectric-dependent PBE0, 6 runs (116 atoms): 641 to 808 s each on 16 vCPUs (AMD EPYC).", "melt and quench of the insulator on the channel with PET-MAD, 10 runs (293 atoms): 1,202 to 4,118 s each on 16 vCPUs (AMD EPYC).", "r²SCAN relaxation of the stack in the DFT code, 10 runs (383 atoms): 450 to 1,464 s each on 16 vCPUs (AMD EPYC, Intel Xeon)."]}